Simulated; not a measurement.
{"formula": "ZnRh2O4", "space_group": "Fd-3m", "property": "Seebeck coefficient against doping and temperature", "of": {"carriers": "electrons"}, "method": {"name": "Boltzmann equation at a constant relaxation time, on r²SCAN's bands with spin–orbit coupling", "program": "The DFT code and BoltzTraP2 26.3.1"}, "notes": ["BoltzTraP2 interpolated the bands from 76 k-points that symmetry leaves distinct, and misses further points near the edges by about 1 meV.", "Each mass is that of one parabolic band with as many electrons and the same conductivity or Seebeck coefficient. Those are of the electrons alone, and count the undoped crystal's own among them.", "While one sign of carrier conducts, the coefficient depends on how the relaxation time changes with energy, and not on its length. The second set of values has scattering in proportion to the density of states, which in doped crystals missed measurements by more, nearly always falling short, and sometimes had the wrong sign.", "The highest power factor is sought among the dopings of 10¹⁷ to 10²¹ per cm³ that give the coefficient the carriers' own sign, and leave the Fermi level within 0.5 eV of the gap.", "Doping only moves the Fermi level in the static crystal's bands, which is crude at 10²¹ per cm³. Phonon drag and polarons are left out, and whether the crystal can be so doped or so heated isn't calculated.", "The remaining notes are on the crystal's structure and ground state.", "The gap of an oxide of Zn, Cd, In or tetravalent Sn in r²SCAN is often half the real one."], "caution": "Some of these results are doubtful; see the notes after them.", "structure": {"origin_choice": 2, "cell": {"a": 8.521}, "sites": [["Zn", "8a", 0.125, 0.125, 0.125], ["Rh", "16d", 0.5, 0.5, 0.5], ["O", "32e", 0.2599, 0.2599, 0.2599]], "relaxed_in": "r²SCAN", "starting_structure": "a measured one from the Crystallography Open Database"}, "values": {"net_doping_per_cm3": [1e+18, 1e+19, 1e+20, 1e+21], "seebeck_coefficient_microvolt_per_K": {"300 K": [-572, -375, -189, -59], "600 K": [-667, -469, -275, -109], "900 K": [-713, -524, -328, -148]}, "seebeck_coefficient_with_scattering_by_density_of_states_microvolt_per_K": {"300 K": [-516, -320, -142, -30], "600 K": [-610, -412, -220, -63], "900 K": [-659, -464, -269, -94]}, "conductivity_over_relaxation_time_1e18_per_ohm_m_s": {"300 K": [0.047, 0.47, 4.6, 41], "600 K": [0.044, 0.43, 4.3, 39], "900 K": [0.042, 0.4, 4.0, 36]}, "undoped_seebeck_coefficient_microvolt_per_K": {"900 K": -710}, "undoped_seebeck_coefficient_with_scattering_by_density_of_states_microvolt_per_K": {"900 K": -790}, "undoped_conductivity_over_relaxation_time_1e18_per_ohm_m_s": {"900 K": 0.0086}, "undoped_carriers_of_each_sign_per_cm3": {"900 K": 2e+17}, "fermi_level_above_the_conduction_band_bottom_eV": {"300 K": [-0.11, -0.05, 0.02, 0.18], "600 K": [-0.27, -0.15, -0.03, 0.16], "900 K": [-0.46, -0.28, -0.1, 0.13]}, "conductivity_mass_in_electron_masses": {"300 K": [0.6, 0.6, 0.61, 0.69], "600 K": [0.65, 0.65, 0.66, 0.73], "900 K": [0.7, 0.71, 0.71, 0.78]}, "seebeck_mass_in_electron_masses": {"300 K": [1.8, 1.8, 1.9, 2.0], "600 K": [1.9, 1.9, 1.9, 2.0], "900 K": [2.0, 2.0, 2.0, 2.0]}, "highest_power_factor_over_relaxation_time_1e10_W_per_m_K2_s": {"300 K": 18, "600 K": 48, "900 K": 79}, "doping_at_that_power_factor_per_cm3": {"300 K": 2e+20, "600 K": 6e+20, "900 K": 1e+21}, "seebeck_coefficient_at_that_power_factor_microvolt_per_K": {"300 K": -128, "600 K": -140, "900 K": -151}, "gap_of_these_bands_eV": 1.39}, "ground_state": {"method": "r²SCAN", "program": "dft", "energy_above_hull_meV_per_atom": 0, "magnetic_order": "none"}, "notes_on_the_results": {"notes": ["The bands have a gap of 1.39 eV, against a gap of 1.38 eV without spin–orbit coupling.", "Within 0.3 eV of their bottom, the conduction bands have minima at a point near k = (0.93, 0, 0) (6 valleys). Here k is in the reciprocal axes of the conventional cell. Valleys with a barrier of under 15 meV between them count as one.", "The undoped values hang on the gap, and the coefficient above all on the assumption that electrons and holes have the same relaxation time. At 300 and 600 K the gap is too wide for the sums to give them."], "on_the_method": {"known_error": "In our only tests with gaps over 1 eV in r²SCAN, on three oxides and TiCoSb, whose gaps reach 2.2 eV, it fell short of all 14 measured coefficients, typically by a third."}}, "run_times": {"this_property": ["r²SCAN+SOC single point with band energies, 3 runs (14 atoms, 4×4×4 k-mesh): from 9 s (bands at 16 k-points) to 13 s (bands at 47 k-points) on 16 vCPUs (AMD EPYC), summing to 31 s.", "r²SCAN+SOC single point with band energies (14 atoms, 4×4×4 k-mesh, bands at 8 k-points): 15 s on 4 vCPUs (AMD EPYC).", "BoltzTraP2, band interpolation and Boltzmann transport (14 atoms, 15 bands, 76 irreducible k-points): 10 s on 4 vCPUs (Intel Xeon).", "BoltzTraP2, band interpolation and search for valleys (14 atoms, 15 bands, 76 irreducible k-points): 8 s on 4 vCPUs (Intel Xeon).", "Together these used 10 vCPU-minutes."]}}